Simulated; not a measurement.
{"formula": "CeRhGa", "space_group": "Pnma", "property": "magnetic ground state among collinear orders", "method": {"name": "r²SCAN", "program": "dft", "known_error": "On compounds of Ce, Yb and the actinides in our tests, it told rightly whether a magnet has a net moment or is an antiferromagnet in 29 of 41, and gave moments to 30 of 43 that have no magnetic order."}, "notes": ["The moments are spins alone, and a site's is that within a sphere whose radius is about 0.4 of its atom's shortest bond.", "The polarisation is averaged over about 0.1 eV.", "r²SCAN leaves the 4f electron of trivalent Ce at the Fermi level, which can make an insulator a metal. A partly filled 4f shell has several states in r²SCAN, and a calculation can end in one that is up to 0.1 eV per atom above the lowest.", "r²SCAN can give a metal moments that are too large, or that the real one lacks, and can choose the wrong order.", "The moment on Ce is the spin alone, without the orbital moment, which opposes the spin and is usually larger."], "caution": "Some of these results are doubtful; see the notes after them.", "values": {"magnetic_order": "ferromagnetic", "kind_of_order_is_decided_in_this_method": false, "net_moment_μB_per_formula_unit": 0.91, "magnetisation_T": 0.18, "site_moments_μB": {"Ce": 0.82, "Rh": -0.04}, "spin_polarisation_at_fermi_level_percent": 55, "list_of_orders": [{"order": "parallel spins", "energy_meV_per_magnetic_atom": 0}, {"order": "spins opposed in half of the Ce–Ce pairs at 3.45 Å, half at 3.82 Å and all at 6.93 Å", "energy_meV_per_magnetic_atom": 0.7}, {"order": "spins opposed in half of the Ce–Ce pairs at 3.45 Å, all at 3.82 Å and all at 6.93 Å", "energy_meV_per_magnetic_atom": 1.0}, {"order": "spins opposed in all of the Ce–Ce pairs at 3.45 Å, half at 3.82 Å and all at 6.93 Å", "energy_meV_per_magnetic_atom": 2.2}]}, "structure": {"cell": {"a": 7.395, "b": 4.652, "c": 6.929}, "sites": [["Ce", "4c", 0.03, 0.25, 0.181], ["Rh", "4c", 0.3506, 0.25, 0.9377], ["Ga", "4c", 0.1904, 0.25, 0.6116]], "relaxed_in": "r²SCAN", "starting_structure": "a calculated one from the Materials Project"}, "ground_state": {"method": "r²SCAN", "program": "dft", "energy_above_hull_meV_per_atom": 25}, "notes_on_the_results": {"notes": ["By their coarse meshes of k-points, the list's energies can be several meV off.", "The crystal lies 25 meV per atom above another structure of this formula, one from our own calculations in space group Pnma too but with its atoms arranged differently.", "The magnetic order is undecided, since the lowest states are too close to rank with confidence. One of them has opposed spins and no net moment, and the values are for another.", "This is the lowest state found from 15 collinear starts. The list's distances and energies, per Ce, are from rougher runs with fewer k-points, on the structure relaxed from parallel spins. With the full k-points, and relaxed only where that promised a gain, the best other state (spins opposed in half of the pairs at 3.45 Å, all at 3.82 Å and all at 6.93 Å) lies 1.3 meV per Ce higher. The list leaves out further states, from +2.7 up."]}}